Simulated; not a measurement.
{"formula": "LiAlSbS4", "space_group": "Imma", "property": "band gap", "method": {"name": "HSE06, without phonons or spin–orbit coupling, but for the values that name the coupling", "program": "dft", "known_error": "In our tests HSE06 closed several narrow gaps, of up to 0.3 eV, and an optical one of 0.75 eV. A zero can also be false where the real crystal has a lower symmetry."}, "notes": ["The calculation keeps the crystal's symmetry, so it could miss a gap that needs orbitals or charges to order, or atoms to pair."], "structure": {"cell": {"a": 7.185, "b": 7.493, "c": 10.506}, "sites": [["Li", "4e", 0, 0.25, 0.6381], ["Al", "4c", 0.25, 0.25, 0.25], ["Sb", "4a", 0, 0, 0], ["S", "8h", 0, 0.0299, 0.2482], ["S", "8i", 0.2438, 0.25, 0.4813]], "relaxed_in": "r²SCAN", "starting_structure": "a calculated one from the Alexandria database"}, "values": {"band_gap_eV": 0.0, "band_gap_with_spin_orbit_eV": 0.0}, "ground_state": {"method": "r²SCAN", "program": "dft", "energy_above_hull_meV_per_atom": 70, "band_gap_eV": 0.0, "band_gap_with_spin_orbit_eV": 0.0, "magnetic_order": "none"}, "notes_on_the_results": {"notes": ["When HSE06 is made self-consistent with spin–orbit coupling, there is still no gap."]}, "run_times": {"this_property": ["HSE06 single point with band energies (14 atoms, 4×4×4 k-mesh, bands at 2 k-points): 42 s on 16 vCPUs (Intel Xeon).", "r²SCAN+SOC single point with band energies (14 atoms, 5×5×5 k-mesh, with a search for the band edges over many further k-points): 20 s on 16 vCPUs (Intel Xeon).", "HSE06+SOC single point with band energies (14 atoms, 4×4×4 k-mesh, bands at 2 k-points): 2.3 min on 32 vCPUs (Intel Xeon).", "Together these used 90 vCPU-minutes."]}}